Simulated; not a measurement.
{"formula": "Sc2Rh2In", "space_group": "Immm", "property": "electric field gradients and quadrupole couplings", "method": {"name": "r²SCAN", "program": "dft", "known_error": "In our tests on 74 crystals, 83 quadrupole couplings of various elements lay typically 10% from the measured ones, and within 25% four times in five, though small ones can be far off."}, "notes": ["The gradients are for atoms at rest. Vzz is the tensor's principal value of largest size. A coupling is the size of eQVzz/h, for the isotope's tabulated quadrupole moment Q (Stone, IAEA, INDC(NDS)-0833, 2021).", "Spin–orbit coupling is left out, which can move the gradients at and beside In. In our tests it moved some heavy elements' by next to nothing, and Bi's in Bi₂Se₃ by over half."], "caution": "Some of these results are doubtful; see the notes after them.", "values": {"sites": {"Sc": {"Vzz_1e21_V_per_m2": -2.19, "asymmetry": 0.01, "isotope": "45Sc", "quadrupole_coupling_size_MHz": 11.6, "highest_NQR_line_MHz": 2.49}, "Rh": {"Vzz_1e21_V_per_m2": 13.1, "asymmetry": 0.67}, "In": {"Vzz_1e21_V_per_m2": 23.7, "asymmetry": 0.62, "Vzz_axis": "along c", "isotope": "115In", "quadrupole_coupling_size_MHz": 442, "highest_NQR_line_MHz": 71.4}}}, "structure": {"cell": {"a": 4.394, "b": 5.708, "c": 7.427}, "sites": [["Sc", "4i", 0, 0, 0.296], ["Rh", "4g", 0, 0.272, 0], ["In", "2b", 0, 0.5, 0.5]], "relaxed_in": "r²SCAN", "starting_structure": "a guess, made by putting other elements into a known structure and scaling its cell"}, "ground_state": {"method": "r²SCAN", "program": "dft", "energy_above_hull_meV_per_atom": 113, "magnetic_order": "none"}, "notes_on_the_results": {"notes": ["By Löwdin's projections, In's p orbital along the axis of Vzz holds 0.76 electrons, and the two across it 0.90 each on average. These counts move charge from anions to cations, so they compare only between sites with like neighbours, and to about 0.03 electron. In our tests an imbalance of under 0.2 electron followed the gradient poorly.", "At Sc and Rh, a coarser mesh of k-points may change the gradient by up to a quarter, or by 0.04 × 10²¹ V/m² where it is small."]}, "run_times": {"this_property": ["r²SCAN single point with electric field gradients (5 atoms, 4,800 k-points): 15 s on 16 vCPUs (AMD EPYC).", "r²SCAN single point with electric field gradients (5 atoms, 2,025 k-points): 25 s on 4 vCPUs (AMD EPYC).", "r²SCAN single point (5 atoms, 1,152 k-points): 22 s on 4 vCPUs (AMD EPYC).", "Together these used 7.1 vCPU-minutes."]}}